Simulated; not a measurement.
{"formula": "Pu4C2Br5", "space_group": "C2/m", "property": "Bader charges", "method": {"name": "r²SCAN+rVV10, with Bader's analysis of the density", "program": "our DFT code", "known_error": "In our tests on over 100 crystals, our DFT code's and VASP's mean charges of an element differed by 0.01 e in the median, and by about 0.3 e at most, in perchlorates, where our DFT code's match a calculation with all the electrons."}, "notes": ["Sites are numbered by element in the order of the structure's list, and are given only where an element's atoms differ by 0.05 e or more.", "A Bader charge is not an oxidation state: in a salt it's usually smaller, and in an alloy it also counts how the atoms share the space.", "Our own script averages the atoms' charges, and gives any maximum of the density on a bond between two like atoms of a non-metal or metalloid to those atoms.", "Electrons between the atoms, as in an electride, count as an atom's unless the density has a maximum there.", "The values leave out spin–orbit coupling.", "The remaining notes are on the crystal's structure and ground state.", "A partly filled 5f shell has several states in r²SCAN, and a calculation can end in one that is up to 0.1 eV per atom above the lowest, with another gap and another ranking of the magnetic orders. In our tests, r²SCAN's volumes for metals with moments on plutonium ran from 6% too small to 10% too large.", "The ground state's moments on plutonium are the spins alone, without the orbital moments that spin–orbit coupling brings. The real moments on plutonium, and their order, may be quite different, and in many such metals they vanish.", "DFT can miss strong correlation in the 5f bands of plutonium, so the real states at the Fermi level may be quite different.", "Without a U, r²SCAN+rVV10 can turn an insulating oxide or halide with moments into a metal.", "r²SCAN+rVV10 can give a metal moments that are too large, or that the real one lacks, and can choose the wrong order."], "caution": "The crystal's structure or ground state is in some doubt; see the notes after the results.", "structure": {"cell": {"a": 18.138, "b": 3.756, "c": 8.133, "beta": 100.35}, "sites": [["Pu", "4i", 0.1663, 0, 0.5627], ["Pu", "4i", 0.4972, 0, 0.2995], ["C", "4i", 0.0397, 0, 0.5136], ["Br", "2a", 0, 0, 0], ["Br", "4i", 0.3367, 0, 0.7184], ["Br", "4i", 0.3335, 0, 0.1608]], "relaxed_in": "r²SCAN+rVV10", "starting_structure": "a calculated one from the Alexandria database"}, "values": {"mean_charges_e": {"Pu": 1.53, "C": -1.31, "Br": -0.7}, "charges_of_unlike_sites_e": {"Pu1": 1.46, "Pu2": 1.6, "Br1": -0.73, "Br2": -0.71, "Br3": -0.67}, "mean_basin_volumes_Å3": {"Pu": 21.2, "C": 13.1, "Br": 32.3}}, "ground_state": {"method": "r²SCAN+rVV10", "program": "our DFT code", "energy_above_hull_meV_per_atom": 0, "magnetic_order": "ferromagnetic", "kind_of_order_is_decided_in_this_method": false}, "notes_on_the_results": {"notes": ["The remaining notes are on the crystal's structure and ground state.", "The magnetic order is undecided, since the lowest states are too close to rank with confidence.", "Spin–orbit coupling takes the ground state's density of states at the Fermi level from 0.43 to 0.13 per eV per atom."]}, "run_times": {"this_property": ["Our DFT code, r²SCAN+rVV10 single point with Bader charges (11 atoms, 400 k-points, spin-polarised): 2.1 min on 16 vCPUs (AMD EPYC)."]}}